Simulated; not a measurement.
{"formula": "Bi", "space_group": "Pm-3m", "property": "surface energy and work function", "of": {"face": "(1 0 0)", "termination": "Bi, with Bi at 3.24 Å beneath it as cut"}, "method": {"name": "r²SCAN+rVV10 on a slab", "program": "dft", "known_error": "In our r²SCAN tests on four faces of Fe and Ni, work functions were 0.25 to 1.0 eV too low, and Fe's mean surface energy matched measurement; other magnets' are untested."}, "notes": ["The slab was started in the crystal's magnetic order, and no other was tried at the face.", "The surface stress is rough: in our test on one face of a metal, it went from 0.8 to 1.9 N/m with the mesh and the thickness.", "The cut breaks 9.5 Bi–Bi (3.24 Å) bonds per nm², for the two new faces together.", "The slab is bare and stoichiometric. A learned potential (PET-OMat) chose its cut, and r²SCAN+rVV10 relaxed it from the crystal's own positions, with its middle held. A reconstruction may have been missed, and no other thickness was tried.", "The values leave out spin–orbit coupling.", "The remaining notes are on the crystal's structure and ground state.", "A measured crystal that otherwise matches it is reported with a distortion to a lower symmetry, which the calculated one lacks.", "Without spin–orbit coupling, the gap in r²SCAN+rVV10 of a compound of Pb, Bi or Po can be far wider than the real one, as it is in PbTe and Bi₂Te₃.", "r²SCAN+rVV10 can choose the wrong magnetic order, or give one to a crystal that really has none."], "caution": "Some of these results are doubtful; see the notes after them.", "structure": {"cell": {"a": 3.241}, "sites": [["Bi", "1a", 0, 0, 0]], "relaxed_in": "r²SCAN+rVV10", "starting_structure": "a calculated one from the Materials Project", "slab": {"atoms": 8, "thickness_A": 13.0, "surface_cell": {"a": 4.58, "b": 4.58, "gamma": 90.0}}}, "values": {"surface_energy_J_per_m2": null, "work_function_eV": null, "tensile_surface_stress_averaged_over_directions_N_per_m": 0.0, "outer_atoms_move_out_from_slab_middle_A": {"Bi": -0.13}}, "measured": ["The measured work function is 4.34 eV, from the energies of photoelectrons, on a crystalline evaporated film, for the crystal whose published structure has space group R-3m (Apker et al., Physical Review, 1949).", "A measured value depends on the face, and on how clean and flat the surface was."], "ground_state": {"method": "r²SCAN+rVV10", "program": "dft", "energy_above_hull_meV_per_atom": 48, "magnetic_order": "antiferromagnetic"}, "notes_on_the_results": {"notes": ["Relaxed in a learned potential, the crystal would itself distort in this face's cell. That may have lowered the surface energy by up to 0.07 J/m², so it isn't given as a value. The slab's free planes may have distorted too, so its other values are less sure.", "The crystal has next to no gap, but the slab has one of 0.24 eV, and its Fermi level is taken at the middle of that. So its levels are unreliable, and aren't given as values.", "The remaining notes are on the crystal's structure and ground state.", "The crystal's relaxation began in space group P2_1/m with 4 atoms in the primitive cell, and ended within 0.03 Å of the higher symmetry of space group Pm-3m.", "Another structure of this formula, a measured one (COD 9009658) in space group R-3m, lies 48 meV per atom below the crystal."]}, "run_times": {"this_property": ["The learned potential PET-OMat, first guess at the structure, which DFT may not use (4 atoms): 7 s on 4 vCPUs (Intel Xeon).", "The learned potential PET-OMat, screening and relaxations of candidate slabs, 3 runs (at most 96 atoms): from 28 s (1 face) to 2.1 min (7 faces) on 16 vCPUs (AMD EPYC), summing to 3.5 min.", "r²SCAN+rVV10 relaxation in a fixed cell, 8 runs (spin-polarised, cell with vacuum): from 15 s (8 atoms, 64 k-points, 4 steps) to 5.0 min (24 atoms, 24 k-points, 5 steps) on 16 vCPUs (AMD EPYC), summing to 23 min.", "r²SCAN+rVV10 single point, 12 runs: from 15 s (4 atoms, 1,512 k-points) to 6.5 min (24 atoms, 60 k-points, spin-polarised, cell with vacuum) on 16 vCPUs, summing to 13 min.", "r²SCAN+rVV10 single point with band energies (8 atoms, 144 k-points, bands at 28 k-points, spin-polarised, cell with vacuum): 24 s on 16 vCPUs (AMD EPYC).", "Together these used 11 vCPU-hours.", "These runs were for 5 cuts of its faces together."]}}